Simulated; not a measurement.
{"formula": "C14H6CuN7", "space_group": "C222_1", "property": "band gap under pressure", "method": {"name": "r²SCAN+rVV10, from cells of slightly less and more volume with the shape and atoms relaxed, at 0 K", "program": "dft", "known_error": "In our tests of r²SCAN on nine mostly stiff crystals without moments, the gap's dE/d ln V was on average 1.0 eV from the measured one and its dE/dP 7 meV per GPa, though a soft crystal's error per GPa can be many times that."}, "notes": ["Its molecules, chains or layers are only weakly bound to one another, so the modulus, and any slope per GPa, is rough.", "The remaining notes are on the crystal's structure and ground state.", "The gap in r²SCAN+rVV10 is typically 20 to 30% too narrow, by our tests."], "caution": "Some of these results are doubtful; see the notes after them.", "values": {"gap_slope_with_pressure_meV_per_GPa": -161, "gap_slope_with_log_volume_eV": 1.53, "least_direct_gap_slope_with_log_volume_eV": 0.56, "hydrostatic_bulk_modulus_GPa": 9.5}, "structure": {"cell": {"a": 4.765, "b": 19.667, "c": 15.524}, "sites": [["Cu", "4a", 0.1996, 0, 0], ["C", "4b", 0, 0.014, 0.25], ["C", "4b", 0, 0.9427, 0.25], ["C", "8c", 0.1061, 0.1252, 0.2816], ["C", "8c", 0.1194, 0.4641, 0.8582], ["C", "8c", 0.1165, 0.3305, 0.0811], ["C", "8c", 0.1883, 0.1192, 0.5504], ["C", "8c", 0.1725, 0.0565, 0.3007], ["C", "8c", 0.2334, 0.1807, 0.3228], ["N", "4b", 0, 0.8838, 0.25], ["N", "8c", 0.0335, 0.0782, 0.5268], ["N", "8c", 0.0588, 0.4795, 0.5949], ["N", "8c", 0.1545, 0.2761, 0.8603], ["H", "8c", -0.0516, 0.3551, 0.1174], ["H", "8c", 0.0257, 0.3032, 0.0266], ["H", "8c", 0.2721, 0.205, 0.6228]], "relaxed_in": "r²SCAN+rVV10", "starting_structure": "a measured one from the Crystallography Open Database"}, "ground_state": {"method": "r²SCAN+rVV10", "program": "dft", "energy_above_hull_meV_per_atom": 352, "band_gap_eV": 2.17, "magnetic_order": "none"}, "notes_on_the_results": {"notes": ["With 2% less and more volume (steps of 0.02 in ln V), and the shape and atoms relaxed, the pressure changes by +0.20 and −0.18 GPa, which is a bulk modulus of 9.5 GPa. Each 1% of volume changes a by −0.06%, b by 0.67% and c by 0.39%.", "The r²SCAN+rVV10 gap changes by −31 meV when squeezed and by +30 meV when stretched, so dE/d ln V is 1.53 eV and dE/dP is −161.1 meV per GPa.", "The least direct gap changes by −11 meV when squeezed and by +12 meV when stretched, so its dE/d ln V is 0.56 eV and its dE/dP is −59.2 meV per GPa.", "In this method a strain lowers the structure's energy, so it is mechanically unstable, and these results are for it with its symmetry kept.", "A slope of under 1 eV in the volume is within the method's error, so even its sign is unsure.", "The remaining notes are on the crystal's structure and ground state.", "Its volume ends 7% smaller than in the measured structure from which it began. The calculation leaves out thermal and zero-point expansion."]}, "run_times": {"this_property": ["r²SCAN+rVV10 relaxation in a fixed cell, 6 runs (56 atoms, 81 k-points): from 47 s (2 steps) to 2.1 min (8 steps) on 16 vCPUs (AMD EPYC), summing to 7.9 min.", "r²SCAN+rVV10 single point with band energies, 3 runs (56 atoms, 20 k-points): from 26 s (bands at 24 k-points) to 29 s (bands at 23 k-points) on 16 vCPUs (AMD EPYC), summing to 82 s.", "Together these used 2.5 vCPU-hours."]}}